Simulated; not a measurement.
{"material": "amorphous Hf₀.₅Y₀.₅O₁.₅N₀.₁₇ on 4H-SiC", "family": "amorphous insulators on GaN and silicon carbide", "design": {"channel": "4H-SiC", "host": "Y", "guest": "Hf", "share": 0.5, "nitrogen": 0.1}, "what": "one periodic stack of amorphous Hf₀.₅Y₀.₅O₁.₅N₀.₁₇ and 4H-SiC(0001), with two interfaces", "formula": "Hf17Y17C120H24N7O61Si120", "method": "Quenched from the melt with the learned potential PET-MAD, and partly relaxed in r²SCAN with the channel's inner planes held. The barriers use this stack's line-up, HSE06 edges for the channel, and dielectric-dependent PBE0 edges for the vibrating glass. The channel is two mirrored halves, whose backs are capped with hydrogen and face each other across a gap.", "check_against_measurements": {"summary": "Barriers for holes were compared with 18 photoemission values from three groups, mostly of simple oxides on GaN. A change of insulator within one group's values was 0.63 eV off, against 1.03 eV for predicting no change, but among the metal oxides alone it was hardly better than predicting no change. Barriers for electrons failed the same check (1.6 eV off, no better than no change), and oxynitrides, the interface's own dipole and the other properties are unchecked.", "properties": {"barrier for holes": {"bar": "missed, with an error in a change of 0.63 eV, where 0.5 was allowed and predicting no change gives 1.03", "least_change_taken_as_resolved": "0.65 eV"}}, "failed": {"barrier for electrons": "an error in a change of 1.63 eV, against a bar of 0.50 and 1.60 for predicting no change"}}, "known_limit": "Against 12 measured cases on GaN and SiC, ten of this method's conduction edges were within about 0.8 eV, as often high as low. MgO's was about 3 eV too low, and that of an oxide of Al and Ti 1.5 eV too high. So a change in the barrier for electrons between insulators was no better than predicting none.", "caveats": ["By our own rule, a cell is partly crystallised if its cations' strongest Bragg peak is over half a perfect crystal's. Glassy ones have 0.15 to 0.4 of it, and some lie between.", "The hybrid's gaps of these glasses can miss those of real films by about 2 eV either way. Silica's is 9.9 eV against a measured 8.9 (Afanas'ev and Stesmans, 2000), and MgO's barriers on GaN are 2.3 eV for holes and 0.1 for electrons, against a measured 1.2 and 2.8 (Supardan and colleagues, 2019)."], "against_photoemission": "This very pair wasn't compared. In the check's Al₂Hf₂O₇ on 4H-SiC, the insulator's conduction edge over the channel's valence edge is 0.24 eV below one group's measured value, and the barrier for holes is 1.01 eV above one group's measured value. In the check's HfO₂ on 4H-SiC, the insulator's conduction edge over the channel's valence edge is 0.23 eV above one group's measured value, and the barrier for holes is 0.57 eV above one group's measured value. Nitrogen moves the valence edge, and this design may miss by another amount.", "quench_ps": 13.8, "partly_crystallised": false, "strongest_bragg_peak_of_the_cations": 0.373, "barriers_ev": {"electrons": 0.955, "holes": 0.898}, "r2scan_gap_at_one_k_point_ev": 1.369, "largest_force_left_ev_angstrom": 0.33, "structure_from_learned_potential": {"lattice_angstrom": [[9.228, 5.328, 0.0], [-9.228, 5.328, 0.0], [0.0, 0.0, 44.198]], "sites_fractional": [["Si", 0.0079, 0.5035, 0.6184], ["Si", 0.1736, 0.835, 0.6203], ["Si", 0.0042, 0.0064, 0.6203], ["Si", 0.1715, 0.3307, 0.6199], ["Si", 0.3362, 0.6654, 0.6199], ["Si", 0.337, 0.1674, 0.621], ["Si", 0.5019, 0.501, 0.6215], ["Si", 0.6727, 0.8412, 0.6204], ["Si", 0.5037, 0.0031, 0.6205], ["Si", 0.6726, 0.3371, 0.6206], ["Si", 0.8331, 0.665, 0.6209], ["Si", 0.8385, 0.1738, 0.6187], ["C", 0.1726, 0.6701, 0.6052], ["C", 0.3371, 0.0021, 0.6062], ["C", 0.1713, 0.1666, 0.6056], ["C", 0.3357, 0.4995, 0.6061], ["C", 0.5029, 0.8352, 0.6067], ["C", 0.5038, 0.335, 0.607], ["C", 0.6692, 0.6701, 0.607], ["C", 0.8379, 0.0048, 0.6056], ["C", 0.6688, 0.1693, 0.6059], ["C", 0.8379, 0.5023, 0.6059], ["C", 0.0026, 0.8349, 0.6078], ["C", 0.007, 0.3364, 0.6053], ["Si", 0.1678, 0.6675, 0.5627], ["Si", 0.3339, 0.0005, 0.5632], ["Si", 0.1675, 0.1666, 0.563], ["Si", 0.3336, 0.4997, 0.5632], ["Si", 0.5004, 0.8336, 0.5633], ["Si", 0.5005, 0.3335, 0.5637], ["Si", 0.6669, 0.6672, 0.5636], ["Si", 0.834, 0.0005, 0.5629], ["Si", 0.6665, 0.167, 0.5631], ["Si", 0.8337, 0.5004, 0.563], ["Si", 0.0002, 0.8335, 0.5637], ["Si", 0.0014, 0.3338, 0.5627], ["C", 0.1667, 0.5, 0.5489], ["C", 0.3333, 0.8333, 0.5489], ["C", 0.1667, 1.0, 0.5489], ["C", 0.3333, 0.3333, 0.5489], ["C", 0.5, 0.6667, 0.5489], ["C", 0.5, 0.1667, 0.5489], ["C", 0.6667, 0.5, 0.5489], ["C", 0.8333, 0.8333, 0.5489], ["C", 0.6667, 1.0, 0.5489], ["C", 0.8333, 0.3333, 0.5489], ["C", 0.0, 0.6667, 0.5489], ["C", 0.0, 0.1667, 0.5489], ["Si", 0.1667, 0.5, 0.5061], ["Si", 0.3333, 0.8333, 0.5061], ["Si", 0.1667, 1.0, 0.5061], ["Si", 0.3333, 0.3333, 0.5061], ["Si", 0.5, 0.6667, 0.5061], ["Si", 0.5, 0.1667, 0.5061], ["Si", 0.6667, 0.5, 0.5061], ["Si", 0.8333, 0.8333, 0.5061], ["Si", 0.6667, 1.0, 0.5061], ["Si", 0.8333, 0.3333, 0.5061], ["Si", 0.0, 0.6667, 0.5061], ["Si", 0.0, 0.1667, 0.5061], ["C", 0.1667, 0.6667, 0.4918], ["C", 0.3333, 0.0, 0.4918], ["C", 0.1667, 0.1667, 0.4918], ["C", 0.3333, 0.5, 0.4918], ["C", 0.5, 0.8333, 0.4918], ["C", 0.5, 0.3333, 0.4918], ["C", 0.6667, 0.6667, 0.4918], ["C", 0.8333, 0.0, 0.4918], ["C", 0.6667, 0.1667, 0.4918], ["C", 0.8333, 0.5, 0.4918], ["C", 0.0, 0.8333, 0.4918], ["C", 0.0, 0.3333, 0.4918], ["Si", 0.1667, 0.6667, 0.4491], ["Si", 0.3333, 0.0, 0.4491], ["Si", 0.1667, 0.1667, 0.4491], ["Si", 0.3333, 0.5, 0.4491], ["Si", 0.5, 0.8333, 0.4491], ["Si", 0.5, 0.3333, 0.4491], ["Si", 0.6667, 0.6667, 0.4491], ["Si", 0.8333, 0.0, 0.4491], ["Si", 0.6667, 0.1667, 0.4491], ["Si", 0.8333, 0.5, 0.4491], ["Si", 0.0, 0.8333, 0.4491], ["Si", 0.0, 0.3333, 0.4491], ["C", 1.0, 0.5, 0.435], ["C", 0.1667, 0.8333, 0.435], ["C", 0.0, 0.0, 0.435], ["C", 0.1667, 0.3333, 0.435], ["C", 0.3333, 0.6667, 0.435], ["C", 0.3333, 0.1667, 0.435], ["C", 0.5, 0.5, 0.435], ["C", 0.6667, 0.8333, 0.435], ["C", 0.5, 1.0, 0.435], ["C", 0.6667, 0.3333, 0.435], ["C", 0.8333, 0.6667, 0.435], ["C", 0.8333, 0.1667, 0.435], ["Si", 1.0, 0.5, 0.3922], ["Si", 0.1667, 0.8333, 0.3922], ["Si", 0.0, 0.0, 0.3922], ["Si", 0.1667, 0.3333, 0.3922], ["Si", 0.3333, 0.6667, 0.3922], ["Si", 0.3333, 0.1667, 0.3922], ["Si", 0.5, 0.5, 0.3922], ["Si", 0.6667, 0.8333, 0.3922], ["Si", 0.5, 1.0, 0.3922], ["Si", 0.6667, 0.3333, 0.3922], ["Si", 0.8333, 0.6667, 0.3922], ["Si", 0.8333, 0.1667, 0.3922], ["C", 0.1667, 0.6667, 0.3779], ["C", 0.3333, 0.0, 0.3779], ["C", 0.1667, 0.1667, 0.3779], ["C", 0.3333, 0.5, 0.3779], ["C", 0.5, 0.8333, 0.3779], ["C", 0.5, 0.3333, 0.3779], ["C", 0.6667, 0.6667, 0.3779], ["C", 0.8333, 0.0, 0.3779], ["C", 0.6667, 0.1667, 0.3779], ["C", 0.8333, 0.5, 0.3779], ["C", 0.0, 0.8333, 0.3779], ["C", 0.0, 0.3333, 0.3779], ["H", 0.1667, 0.6667, 0.3537], ["H", 0.3333, 0.0, 0.3537], ["H", 0.1667, 0.1667, 0.3537], ["H", 0.3333, 0.5, 0.3537], ["H", 0.5, 0.8333, 0.3537], ["H", 0.5, 0.3333, 0.3537], ["H", 0.6667, 0.6667, 0.3537], ["H", 0.8333, 0.0, 0.3537], ["H", 0.6667, 0.1667, 0.3537], ["H", 0.8333, 0.5, 0.3537], ["H", 0.0, 0.8333, 0.3537], ["H", 0.0, 0.3333, 0.3537], ["Si", 0.9945, 0.5089, 0.9979], ["Si", 0.1638, 0.837, 0.0012], ["Si", 0.9972, 0.0053, 0.0018], ["Si", 0.1653, 0.3307, 0.9988], ["Si", 0.3217, 0.6625, 0.0003], ["Si", 0.3292, 0.166, 0.9997], ["Si", 0.4954, 0.5044, 0.9982], ["Si", 0.6584, 0.8344, 0.0014], ["Si", 0.494, 0.0002, 0.0012], ["Si", 0.6647, 0.3341, 0.997], ["Si", 0.8268, 0.6733, 0.9989], ["Si", 0.8287, 0.1689, 0.0077], ["C", 0.16, 0.6681, 0.0147], ["C", 0.3304, 0.0023, 0.0151], ["C", 0.1647, 0.1682, 0.0149], ["C", 0.3274, 0.4983, 0.0139], ["C", 0.4916, 0.8316, 0.0144], ["C", 0.497, 0.3355, 0.0124], ["C", 0.6615, 0.6693, 0.0143], ["C", 0.8282, 0.0008, 0.0154], ["C", 0.6619, 0.1671, 0.0149], ["C", 0.8287, 0.5048, 0.0128], ["C", 0.9956, 0.8365, 0.0141], ["C", 0.9982, 0.3381, 0.012], ["Si", 0.1652, 0.6669, 0.057], ["Si", 0.3328, 0.0005, 0.0574], ["Si", 0.1674, 0.1674, 0.0572], ["Si", 0.3327, 0.4992, 0.0566], ["Si", 0.498, 0.8323, 0.0571], ["Si", 0.4997, 0.3343, 0.0559], ["Si", 0.6655, 0.6662, 0.0569], ["Si", 0.8324, 0.9994, 0.0583], ["Si", 0.6654, 0.167, 0.0579], ["Si", 0.8325, 0.5015, 0.056], ["Si", 0.9993, 0.8334, 0.057], ["Si", 0.0007, 0.3354, 0.057], ["C", 0.1667, 0.5, 0.0711], ["C", 0.3333, 0.8333, 0.0711], ["C", 0.1667, 1.0, 0.0711], ["C", 0.3333, 0.3333, 0.0711], ["C", 0.5, 0.6667, 0.0711], ["C", 0.5, 0.1667, 0.0711], ["C", 0.6667, 0.5, 0.0711], ["C", 0.8333, 0.8333, 0.0711], ["C", 0.6667, 1.0, 0.0711], ["C", 0.8333, 0.3333, 0.0711], ["C", 0.0, 0.6667, 0.0711], ["C", 0.0, 0.1667, 0.0711], ["Si", 0.1667, 0.5, 0.1139], ["Si", 0.3333, 0.8333, 0.1139], ["Si", 0.1667, 1.0, 0.1139], ["Si", 0.3333, 0.3333, 0.1139], ["Si", 0.5, 0.6667, 0.1139], ["Si", 0.5, 0.1667, 0.1139], ["Si", 0.6667, 0.5, 0.1139], ["Si", 0.8333, 0.8333, 0.1139], ["Si", 0.6667, 1.0, 0.1139], ["Si", 0.8333, 0.3333, 0.1139], ["Si", 0.0, 0.6667, 0.1139], ["Si", 0.0, 0.1667, 0.1139], ["C", 0.1667, 0.6667, 0.1282], ["C", 0.3333, 0.0, 0.1282], ["C", 0.1667, 0.1667, 0.1282], ["C", 0.3333, 0.5, 0.1282], ["C", 0.5, 0.8333, 0.1282], ["C", 0.5, 0.3333, 0.1282], ["C", 0.6667, 0.6667, 0.1282], ["C", 0.8333, 0.0, 0.1282], ["C", 0.6667, 0.1667, 0.1282], ["C", 0.8333, 0.5, 0.1282], ["C", 0.0, 0.8333, 0.1282], ["C", 0.0, 0.3333, 0.1282], ["Si", 0.1667, 0.6667, 0.1709], ["Si", 0.3333, 0.0, 0.1709], ["Si", 0.1667, 0.1667, 0.1709], ["Si", 0.3333, 0.5, 0.1709], ["Si", 0.5, 0.8333, 0.1709], ["Si", 0.5, 0.3333, 0.1709], ["Si", 0.6667, 0.6667, 0.1709], ["Si", 0.8333, 0.0, 0.1709], ["Si", 0.6667, 0.1667, 0.1709], ["Si", 0.8333, 0.5, 0.1709], ["Si", 0.0, 0.8333, 0.1709], ["Si", 0.0, 0.3333, 0.1709], ["C", 1.0, 0.5, 0.185], ["C", 0.1667, 0.8333, 0.185], ["C", 0.0, 0.0, 0.185], ["C", 0.1667, 0.3333, 0.185], ["C", 0.3333, 0.6667, 0.185], ["C", 0.3333, 0.1667, 0.185], ["C", 0.5, 0.5, 0.185], ["C", 0.6667, 0.8333, 0.185], ["C", 0.5, 1.0, 0.185], ["C", 0.6667, 0.3333, 0.185], ["C", 0.8333, 0.6667, 0.185], ["C", 0.8333, 0.1667, 0.185], ["Si", 1.0, 0.5, 0.2279], ["Si", 0.1667, 0.8333, 0.2279], ["Si", 0.0, 0.0, 0.2279], ["Si", 0.1667, 0.3333, 0.2279], ["Si", 0.3333, 0.6667, 0.2279], ["Si", 0.3333, 0.1667, 0.2279], ["Si", 0.5, 0.5, 0.2279], ["Si", 0.6667, 0.8333, 0.2279], ["Si", 0.5, 1.0, 0.2279], ["Si", 0.6667, 0.3333, 0.2279], ["Si", 0.8333, 0.6667, 0.2279], ["Si", 0.8333, 0.1667, 0.2279], ["C", 0.1667, 0.6667, 0.2421], ["C", 0.3333, 0.0, 0.2421], ["C", 0.1667, 0.1667, 0.2421], ["C", 0.3333, 0.5, 0.2421], ["C", 0.5, 0.8333, 0.2421], ["C", 0.5, 0.3333, 0.2421], ["C", 0.6667, 0.6667, 0.2421], ["C", 0.8333, 0.0, 0.2421], ["C", 0.6667, 0.1667, 0.2421], ["C", 0.8333, 0.5, 0.2421], ["C", 0.0, 0.8333, 0.2421], ["C", 0.0, 0.3333, 0.2421], ["H", 0.1667, 0.6667, 0.2663], ["H", 0.3333, 0.0, 0.2663], ["H", 0.1667, 0.1667, 0.2663], ["H", 0.3333, 0.5, 0.2663], ["H", 0.5, 0.8333, 0.2663], ["H", 0.5, 0.3333, 0.2663], ["H", 0.6667, 0.6667, 0.2663], ["H", 0.8333, 0.0, 0.2663], ["H", 0.6667, 0.1667, 0.2663], ["H", 0.8333, 0.5, 0.2663], ["H", 0.0, 0.8333, 0.2663], ["H", 0.0, 0.3333, 0.2663], ["O", 0.1766, 0.3165, 0.6574], ["O", 0.1475, 0.0119, 0.7201], ["N", 0.468, 0.5895, 0.8433], ["Y", 0.5524, 0.4766, 0.8141], ["Y", 0.5626, 0.1837, 0.6938], ["Hf", 0.83, 0.0478, 0.6863], ["Y", 0.3177, 0.8, 0.8687], ["O", 0.5864, 0.1752, 0.776], ["O", 0.4287, 0.385, 0.8944], ["O", 0.6187, 0.5614, 0.7321], ["O", 0.4178, 0.974, 0.727], ["O", 0.8714, 0.4885, 0.7767], ["O", 0.9806, 0.4071, 0.712], ["O", 0.5907, 0.2486, 0.899], ["O", 0.8325, 0.8693, 0.709], ["O", 0.3083, 0.1454, 0.9624], ["Y", 0.3544, 0.8317, 0.6874], ["Hf", 0.7926, 0.4011, 0.8709], ["O", 0.0033, 0.5257, 0.961], ["O", 0.303, 0.6466, 0.9639], ["O", 0.7989, 0.5492, 0.9023], ["Hf", 0.4148, 0.6956, 0.8082], ["O", 0.2911, 0.0959, 0.906], ["Hf", 0.4258, 0.5314, 0.7486], ["O", 0.189, 0.7979, 0.9069], ["Hf", 0.9765, 0.0006, 0.7435], ["Y", 0.0092, 0.839, 0.6838], ["O", 0.4829, 0.8862, 0.7868], ["Hf", 0.2345, 0.2058, 0.6933], ["O", 0.8171, 0.0499, 0.9142], ["Y", 0.3751, 0.1283, 0.7581], ["O", 0.2694, 0.5138, 0.7831], ["O", 0.8357, 0.9702, 0.844], ["O", 0.6885, 0.345, 0.658], ["Y", 0.0364, 0.4957, 0.8102], ["O", 0.9557, 0.5436, 0.8493], ["Y", 0.1739, 0.4714, 0.6876], ["O", 0.6103, 0.3483, 0.8438], ["O", 0.6633, 0.7415, 0.9041], ["Y", 0.8319, 0.2809, 0.7504], ["O", 0.0174, 0.1581, 0.7121], ["O", 0.8282, 0.6543, 0.6587], ["Hf", 0.657, 0.7697, 0.8585], ["O", 0.1181, 0.3481, 0.84], ["Y", 0.5885, 0.0802, 0.8203], ["Hf", 0.4241, 0.2133, 0.8683], ["Hf", 0.8194, 0.8859, 0.9327], ["O", 0.6843, 0.8624, 0.6579], ["O", 0.2876, 0.3937, 0.7156], ["Hf", 0.3277, 0.9625, 0.9327], ["O", 0.5548, 0.653, 0.7833], ["O", 0.4928, 0.0051, 0.9645], ["O", 0.5002, 0.0046, 0.6581], ["O", 0.895, 0.7929, 0.7671], ["Hf", 0.3027, 0.4372, 0.8696], ["O", 0.3246, 0.2826, 0.8374], ["O", 0.4998, 0.5045, 0.658], ["O", 0.1293, 0.2624, 0.9012], ["O", 0.7819, 0.2245, 0.8466], ["Y", 0.9293, 0.1771, 0.8699], ["O", 0.7546, 0.7075, 0.8278], ["Y", 0.4647, 0.7161, 0.9298], ["N", 0.6719, 0.3188, 0.96], ["Y", 0.6024, 0.439, 0.9289], ["Hf", 0.1735, 0.2853, 0.7991], ["O", 0.1829, 0.8329, 0.6578], ["O", 0.1679, 0.8443, 0.9642], ["O", 0.843, 0.1859, 0.6553], ["Hf", 0.152, 0.1348, 0.9313], ["O", 0.8966, 0.3335, 0.9031], ["O", 0.3768, 0.3382, 0.7766], ["O", 0.3301, 0.6586, 0.6573], ["Hf", 0.8181, 0.5963, 0.7473], ["Hf", 0.8608, 0.8988, 0.8024], ["O", 0.9864, 0.0227, 0.9652], ["O", 0.9962, 0.2948, 0.7838], ["O", 0.775, 0.9663, 0.77], ["O", 0.8256, 0.697, 0.9618], ["O", 0.0218, 0.5074, 0.6554], ["Y", 0.9847, 0.6922, 0.9288], ["O", 0.0058, 0.0192, 0.6578], ["O", 0.4989, 0.5229, 0.9616], ["O", 0.3348, 0.1634, 0.6584], ["Y", 0.6193, 0.6733, 0.6893], ["O", 0.6621, 0.8483, 0.9645], ["N", 0.0678, 0.0681, 0.7872], ["Y", 0.6843, 0.1581, 0.9286], ["O", 0.4739, 0.9234, 0.9109], ["O", 0.2385, 0.6838, 0.8264], ["Hf", 0.5685, 0.9161, 0.745], ["O", 0.4105, 0.2326, 0.7162], ["O", 0.1603, 0.3127, 0.9617], ["Hf", 0.8716, 0.4819, 0.6875], ["O", 0.5403, 0.8626, 0.8447], ["N", 0.7077, 0.0818, 0.7163], ["O", 0.0083, 0.9243, 0.9162], ["O", 0.7236, 0.3777, 0.7206], ["N", 0.4589, 0.7187, 0.7216], ["Y", 0.1115, 0.4436, 0.9285], ["N", 0.9602, 0.6594, 0.7141], ["O", 0.4002, 0.0316, 0.8487], ["N", 0.29, 0.5849, 0.8974]]}, "structure_after_r2scan": {"lattice_angstrom": [[9.228, 5.328, 0.0], [-9.228, 5.328, 0.0], [0.0, 0.0, 44.198]], "sites_fractional": [["Si", 0.0089, 0.5006, 0.618], ["Si", 0.1723, 0.8318, 0.6198], ["Si", 0.0035, 0.0021, 0.6207], ["Si", 0.1686, 0.326, 0.6198], ["Si", 0.336, 0.6644, 0.6187], ["Si", 0.3353, 0.1641, 0.6206], ["Si", 0.4978, 0.4968, 0.6208], ["Si", 0.6701, 0.8345, 0.6204], ["Si", 0.5021, 0.9994, 0.6204], ["Si", 0.6707, 0.3322, 0.6211], ["Si", 0.8295, 0.6594, 0.62], ["Si", 0.8362, 0.1684, 0.6195], ["C", 0.1716, 0.6679, 0.6045], ["C", 0.3361, 0.9992, 0.6059], ["C", 0.1694, 0.1629, 0.6053], ["C", 0.3325, 0.4962, 0.6056], ["C", 0.5031, 0.8333, 0.6062], ["C", 0.5029, 0.332, 0.607], ["C", 0.6662, 0.6653, 0.6063], ["C", 0.8365, 0.0004, 0.6061], ["C", 0.6678, 0.1656, 0.6061], ["C", 0.8369, 0.4977, 0.606], ["C", 0.0008, 0.831, 0.6077], ["C", 0.0039, 0.3313, 0.6053], ["Si", 0.1677, 0.6672, 0.5625], ["Si", 0.3339, 0.9999, 0.5632], ["Si", 0.167, 0.1659, 0.563], ["Si", 0.3329, 0.499, 0.5631], ["Si", 0.5007, 0.8335, 0.5633], ["Si", 0.5005, 0.333, 0.5637], ["Si", 0.6663, 0.6664, 0.5634], ["Si", 0.8339, 0.0, 0.5633], ["Si", 0.6664, 0.1664, 0.5633], ["Si", 0.8335, 0.4993, 0.5632], ["Si", 0.0, 0.833, 0.5637], ["Si", 0.0008, 0.3327, 0.5629], ["C", 0.1667, 0.5, 0.5489], ["C", 0.3333, 0.8333, 0.5489], ["C", 0.1667, 1.0, 0.5489], ["C", 0.3333, 0.3333, 0.5489], ["C", 0.5, 0.6667, 0.5489], ["C", 0.5, 0.1667, 0.5489], ["C", 0.6667, 0.5, 0.5489], ["C", 0.8333, 0.8333, 0.5489], ["C", 0.6667, 1.0, 0.5489], ["C", 0.8333, 0.3333, 0.5489], ["C", 0.0, 0.6667, 0.5489], ["C", 0.0, 0.1667, 0.5489], ["Si", 0.1667, 0.5, 0.5061], ["Si", 0.3333, 0.8333, 0.5061], ["Si", 0.1667, 1.0, 0.5061], ["Si", 0.3333, 0.3333, 0.5061], ["Si", 0.5, 0.6667, 0.5061], ["Si", 0.5, 0.1667, 0.5061], ["Si", 0.6667, 0.5, 0.5061], ["Si", 0.8333, 0.8333, 0.5061], ["Si", 0.6667, 1.0, 0.5061], ["Si", 0.8333, 0.3333, 0.5061], ["Si", 0.0, 0.6667, 0.5061], ["Si", 0.0, 0.1667, 0.5061], ["C", 0.1667, 0.6667, 0.4918], ["C", 0.3333, 0.0, 0.4918], ["C", 0.1667, 0.1667, 0.4918], ["C", 0.3333, 0.5, 0.4918], ["C", 0.5, 0.8333, 0.4918], ["C", 0.5, 0.3333, 0.4918], ["C", 0.6667, 0.6667, 0.4918], ["C", 0.8333, 0.0, 0.4918], ["C", 0.6667, 0.1667, 0.4918], ["C", 0.8333, 0.5, 0.4918], ["C", 0.0, 0.8333, 0.4918], ["C", 0.0, 0.3333, 0.4918], ["Si", 0.1667, 0.6667, 0.4491], ["Si", 0.3333, 0.0, 0.4491], ["Si", 0.1667, 0.1667, 0.4491], ["Si", 0.3333, 0.5, 0.4491], ["Si", 0.5, 0.8333, 0.4491], ["Si", 0.5, 0.3333, 0.4491], ["Si", 0.6667, 0.6667, 0.4491], ["Si", 0.8333, 0.0, 0.4491], ["Si", 0.6667, 0.1667, 0.4491], ["Si", 0.8333, 0.5, 0.4491], ["Si", 0.0, 0.8333, 0.4491], ["Si", 0.0, 0.3333, 0.4491], ["C", 1.0, 0.5, 0.435], ["C", 0.1667, 0.8333, 0.435], ["C", 0.0, 0.0, 0.435], ["C", 0.1667, 0.3333, 0.435], ["C", 0.3333, 0.6667, 0.435], ["C", 0.3333, 0.1667, 0.435], ["C", 0.5, 0.5, 0.435], ["C", 0.6667, 0.8333, 0.435], ["C", 0.5, 1.0, 0.435], ["C", 0.6667, 0.3333, 0.435], ["C", 0.8333, 0.6667, 0.435], ["C", 0.8333, 0.1667, 0.435], ["Si", 1.0, 0.5, 0.3922], ["Si", 0.1667, 0.8333, 0.3922], ["Si", 0.0, 0.0, 0.3922], ["Si", 0.1667, 0.3333, 0.3922], ["Si", 0.3333, 0.6667, 0.3922], ["Si", 0.3333, 0.1667, 0.3922], ["Si", 0.5, 0.5, 0.3922], ["Si", 0.6667, 0.8333, 0.3922], ["Si", 0.5, 1.0, 0.3922], ["Si", 0.6667, 0.3333, 0.3922], ["Si", 0.8333, 0.6667, 0.3922], ["Si", 0.8333, 0.1667, 0.3922], ["C", 0.1667, 0.6667, 0.3779], ["C", 0.3333, 0.0, 0.3779], ["C", 0.1667, 0.1667, 0.3779], ["C", 0.3333, 0.5, 0.3779], ["C", 0.5, 0.8333, 0.3779], ["C", 0.5, 0.3333, 0.3779], ["C", 0.6667, 0.6667, 0.3779], ["C", 0.8333, 0.0, 0.3779], ["C", 0.6667, 0.1667, 0.3779], ["C", 0.8333, 0.5, 0.3779], ["C", 0.0, 0.8333, 0.3779], ["C", 0.0, 0.3333, 0.3779], ["H", 0.1667, 0.6667, 0.3537], ["H", 0.3333, 0.0, 0.3537], ["H", 0.1667, 0.1667, 0.3537], ["H", 0.3333, 0.5, 0.3537], ["H", 0.5, 0.8333, 0.3537], ["H", 0.5, 0.3333, 0.3537], ["H", 0.6667, 0.6667, 0.3537], ["H", 0.8333, 0.0, 0.3537], ["H", 0.6667, 0.1667, 0.3537], ["H", 0.8333, 0.5, 0.3537], ["H", 0.0, 0.8333, 0.3537], ["H", 0.0, 0.3333, 0.3537], ["Si", 0.9973, 0.5056, 0.998], ["Si", 0.1615, 0.8341, 0.0011], ["Si", 0.0016, 0.0053, 0.0004], ["Si", 0.1665, 0.3323, 0.9982], ["Si", 0.3271, 0.6678, 0.9998], ["Si", 0.3324, 0.1696, 0.999], ["Si", 0.4984, 0.5015, 0.9983], ["Si", 0.6602, 0.8329, 0.0009], ["Si", 0.4943, 0.9984, 0.001], ["Si", 0.669, 0.3303, 0.9972], ["Si", 0.8286, 0.6711, 0.9993], ["Si", 0.8307, 0.169, 0.008], ["C", 0.1626, 0.6674, 0.0146], ["C", 0.3298, 0.0016, 0.0143], ["C", 0.1665, 0.1692, 0.0143], ["C", 0.3306, 0.5006, 0.0129], ["C", 0.4955, 0.8329, 0.0147], ["C", 0.5009, 0.3349, 0.0126], ["C", 0.6629, 0.6679, 0.0142], ["C", 0.8316, 0.0008, 0.0142], ["C", 0.6622, 0.164, 0.0153], ["C", 0.8313, 0.503, 0.0128], ["C", 0.9961, 0.8362, 0.0143], ["C", 0.9999, 0.3373, 0.0129], ["Si", 0.1656, 0.6667, 0.0568], ["Si", 0.3325, 0.0002, 0.0568], ["Si", 0.1675, 0.1672, 0.0567], ["Si", 0.3331, 0.4996, 0.0561], ["Si", 0.4986, 0.8324, 0.0571], ["Si", 0.5006, 0.3341, 0.0558], ["Si", 0.6654, 0.6659, 0.0567], ["Si", 0.8329, 0.9994, 0.0578], ["Si", 0.6652, 0.1661, 0.058], ["Si", 0.8329, 0.5012, 0.0559], ["Si", 0.9995, 0.8336, 0.0569], ["Si", 0.0008, 0.3349, 0.0572], ["C", 0.1667, 0.5, 0.0711], ["C", 0.3333, 0.8333, 0.0711], ["C", 0.1667, 1.0, 0.0711], ["C", 0.3333, 0.3333, 0.0711], ["C", 0.5, 0.6667, 0.0711], ["C", 0.5, 0.1667, 0.0711], ["C", 0.6667, 0.5, 0.0711], ["C", 0.8333, 0.8333, 0.0711], ["C", 0.6667, 1.0, 0.0711], ["C", 0.8333, 0.3333, 0.0711], ["C", 0.0, 0.6667, 0.0711], ["C", 0.0, 0.1667, 0.0711], ["Si", 0.1667, 0.5, 0.1139], ["Si", 0.3333, 0.8333, 0.1139], ["Si", 0.1667, 1.0, 0.1139], ["Si", 0.3333, 0.3333, 0.1139], ["Si", 0.5, 0.6667, 0.1139], ["Si", 0.5, 0.1667, 0.1139], ["Si", 0.6667, 0.5, 0.1139], ["Si", 0.8333, 0.8333, 0.1139], ["Si", 0.6667, 1.0, 0.1139], ["Si", 0.8333, 0.3333, 0.1139], ["Si", 0.0, 0.6667, 0.1139], ["Si", 0.0, 0.1667, 0.1139], ["C", 0.1667, 0.6667, 0.1282], ["C", 0.3333, 0.0, 0.1282], ["C", 0.1667, 0.1667, 0.1282], ["C", 0.3333, 0.5, 0.1282], ["C", 0.5, 0.8333, 0.1282], ["C", 0.5, 0.3333, 0.1282], ["C", 0.6667, 0.6667, 0.1282], ["C", 0.8333, 0.0, 0.1282], ["C", 0.6667, 0.1667, 0.1282], ["C", 0.8333, 0.5, 0.1282], ["C", 0.0, 0.8333, 0.1282], ["C", 0.0, 0.3333, 0.1282], ["Si", 0.1667, 0.6667, 0.1709], ["Si", 0.3333, 0.0, 0.1709], ["Si", 0.1667, 0.1667, 0.1709], ["Si", 0.3333, 0.5, 0.1709], ["Si", 0.5, 0.8333, 0.1709], ["Si", 0.5, 0.3333, 0.1709], ["Si", 0.6667, 0.6667, 0.1709], ["Si", 0.8333, 0.0, 0.1709], ["Si", 0.6667, 0.1667, 0.1709], ["Si", 0.8333, 0.5, 0.1709], ["Si", 0.0, 0.8333, 0.1709], ["Si", 0.0, 0.3333, 0.1709], ["C", 1.0, 0.5, 0.185], ["C", 0.1667, 0.8333, 0.185], ["C", 0.0, 0.0, 0.185], ["C", 0.1667, 0.3333, 0.185], ["C", 0.3333, 0.6667, 0.185], ["C", 0.3333, 0.1667, 0.185], ["C", 0.5, 0.5, 0.185], ["C", 0.6667, 0.8333, 0.185], ["C", 0.5, 1.0, 0.185], ["C", 0.6667, 0.3333, 0.185], ["C", 0.8333, 0.6667, 0.185], ["C", 0.8333, 0.1667, 0.185], ["Si", 1.0, 0.5, 0.2279], ["Si", 0.1667, 0.8333, 0.2279], ["Si", 0.0, 0.0, 0.2279], ["Si", 0.1667, 0.3333, 0.2279], ["Si", 0.3333, 0.6667, 0.2279], ["Si", 0.3333, 0.1667, 0.2279], ["Si", 0.5, 0.5, 0.2279], ["Si", 0.6667, 0.8333, 0.2279], ["Si", 0.5, 1.0, 0.2279], ["Si", 0.6667, 0.3333, 0.2279], ["Si", 0.8333, 0.6667, 0.2279], ["Si", 0.8333, 0.1667, 0.2279], ["C", 0.1667, 0.6667, 0.2421], ["C", 0.3333, 0.0, 0.2421], ["C", 0.1667, 0.1667, 0.2421], ["C", 0.3333, 0.5, 0.2421], ["C", 0.5, 0.8333, 0.2421], ["C", 0.5, 0.3333, 0.2421], ["C", 0.6667, 0.6667, 0.2421], ["C", 0.8333, 0.0, 0.2421], ["C", 0.6667, 0.1667, 0.2421], ["C", 0.8333, 0.5, 0.2421], ["C", 0.0, 0.8333, 0.2421], ["C", 0.0, 0.3333, 0.2421], ["H", 0.1667, 0.6667, 0.2663], ["H", 0.3333, 0.0, 0.2663], ["H", 0.1667, 0.1667, 0.2663], ["H", 0.3333, 0.5, 0.2663], ["H", 0.5, 0.8333, 0.2663], ["H", 0.5, 0.3333, 0.2663], ["H", 0.6667, 0.6667, 0.2663], ["H", 0.8333, 0.0, 0.2663], ["H", 0.6667, 0.1667, 0.2663], ["H", 0.8333, 0.5, 0.2663], ["H", 0.0, 0.8333, 0.2663], ["H", 0.0, 0.3333, 0.2663], ["O", 0.1712, 0.3073, 0.6569], ["O", 0.132, 0.981, 0.7184], ["N", 0.4631, 0.5325, 0.8432], ["Y", 0.5378, 0.4099, 0.8129], ["Y", 0.5639, 0.1661, 0.6965], ["Hf", 0.824, 0.0253, 0.686], ["Y", 0.3107, 0.7456, 0.8697], ["O", 0.5252, 0.1541, 0.7872], ["O", 0.3828, 0.3013, 0.8989], ["O", 0.6134, 0.5212, 0.7315], ["O", 0.4178, 0.9449, 0.7293], ["O", 0.8879, 0.451, 0.7738], ["O", 0.0049, 0.3989, 0.709], ["O", 0.5819, 0.206, 0.9001], ["O", 0.8242, 0.8453, 0.708], ["O", 0.3232, 0.1693, 0.9621], ["Y", 0.3492, 0.8253, 0.6869], ["Hf", 0.783, 0.3636, 0.8713], ["O", 0.0056, 0.5137, 0.9611], ["O", 0.3213, 0.6772, 0.963], ["O", 0.7767, 0.5073, 0.9023], ["Hf", 0.4153, 0.6535, 0.8092], ["O", 0.2879, 0.0252, 0.9087], ["Hf", 0.42, 0.4928, 0.749], ["O", 0.1666, 0.7119, 0.9093], ["Hf", 0.9622, 0.9643, 0.7444], ["Y", 0.9985, 0.8157, 0.683], ["O", 0.4846, 0.8493, 0.7866], ["Hf", 0.2235, 0.1775, 0.6931], ["O", 0.8018, 0.0185, 0.9128], ["Y", 0.3394, 0.0795, 0.7599], ["O", 0.2657, 0.4773, 0.7832], ["O", 0.8298, 0.9242, 0.8438], ["O", 0.6854, 0.3333, 0.6585], ["Y", 0.0339, 0.4517, 0.811], ["O", 0.9466, 0.5029, 0.849], ["Y", 0.2082, 0.4771, 0.6868], ["O", 0.5943, 0.3059, 0.8474], ["O", 0.6713, 0.7118, 0.9044], ["Y", 0.8763, 0.2591, 0.745], ["O", 0.9998, 0.132, 0.7156], ["O", 0.8172, 0.643, 0.6573], ["Hf", 0.6528, 0.7176, 0.8584], ["O", 0.1101, 0.3034, 0.8404], ["Y", 0.5731, 0.037, 0.8208], ["Hf", 0.4111, 0.1556, 0.87], ["Hf", 0.8223, 0.8685, 0.9328], ["O", 0.6805, 0.8448, 0.6578], ["O", 0.2813, 0.3631, 0.715], ["Hf", 0.3166, 0.8826, 0.9336], ["O", 0.5516, 0.6114, 0.7831], ["O", 0.4895, 0.9952, 0.9642], ["O", 0.4974, 0.9977, 0.658], ["O", 0.8896, 0.7519, 0.7657], ["Hf", 0.2913, 0.3843, 0.87], ["O", 0.313, 0.2272, 0.838], ["O", 0.4873, 0.497, 0.6572], ["O", 0.1107, 0.2208, 0.9013], ["O", 0.7724, 0.1874, 0.8458], ["Y", 0.9142, 0.1335, 0.8699], ["O", 0.7515, 0.6598, 0.8269], ["Y", 0.4684, 0.6667, 0.9305], ["N", 0.6816, 0.3036, 0.9605], ["Y", 0.5789, 0.3877, 0.9299], ["Hf", 0.1689, 0.2392, 0.8], ["O", 0.1815, 0.8286, 0.6572], ["O", 0.1537, 0.8325, 0.9641], ["O", 0.838, 0.1728, 0.6564], ["Hf", 0.168, 0.1081, 0.9289], ["O", 0.8869, 0.3001, 0.9027], ["O", 0.3596, 0.2975, 0.7754], ["O", 0.3355, 0.6639, 0.6559], ["Hf", 0.8147, 0.5539, 0.7471], ["Hf", 0.8599, 0.8524, 0.803], ["O", 0.9976, 0.0154, 0.9632], ["O", 0.9979, 0.2495, 0.7835], ["O", 0.774, 0.9254, 0.7702], ["O", 0.8272, 0.691, 0.9623], ["O", 0.0319, 0.5065, 0.6546], ["Y", 0.9621, 0.6593, 0.9284], ["O", 0.0069, 0.0101, 0.6585], ["O", 0.5037, 0.5102, 0.9613], ["O", 0.3297, 0.1562, 0.6575], ["Y", 0.6229, 0.6474, 0.6899], ["O", 0.6633, 0.8407, 0.9638], ["N", 0.0714, 0.0225, 0.7869], ["Y", 0.6765, 0.1235, 0.93], ["O", 0.4695, 0.8673, 0.9107], ["O", 0.2361, 0.6398, 0.8266], ["Hf", 0.5633, 0.8757, 0.7446], ["O", 0.3948, 0.1924, 0.7163], ["O", 0.1586, 0.3206, 0.9615], ["Hf", 0.8771, 0.456, 0.6862], ["O", 0.5343, 0.8091, 0.8446], ["N", 0.7008, 0.052, 0.7171], ["O", 0.0049, 0.8984, 0.9141], ["O", 0.7377, 0.3453, 0.7208], ["N", 0.4507, 0.6819, 0.7203], ["Y", 0.0996, 0.4239, 0.926], ["N", 0.946, 0.6309, 0.7121], ["O", 0.3902, 0.9765, 0.8513], ["N", 0.2969, 0.542, 0.8966]]}, "definitions": "The barrier for holes is the channel's valence edge less the insulator's, and that for electrons is the insulator's conduction edge less the channel's. By our own rule, the glass's valence edge passes over one filled level for every 20 anions, which in oxides usually puts it 0.2 to 0.7 eV under the highest, and with nitrogen can put it further. Its conduction edge passes over up to as many empty levels that are spread over fewer than ten atoms.", "run_times": ["r²SCAN and HSE06 on the channel's crystal (8 atoms): 8 s on 16 vCPUs (Intel Xeon).", "melt, quench and vibrations of the glass with PET-MAD, 6 runs (96 atoms): 2,187 to 2,296 s each on 4 vCPUs (AMD EPYC).", "r²SCAN relaxation of the glass in the DFT code, 6 runs (96 atoms): 299 to 790 s each on 16 vCPUs (AMD EPYC).", "levels of the glass in the DFT code, once with HSE06 and twice with dielectric-dependent PBE0, 6 runs (96 atoms): 404 to 632 s each on 16 vCPUs (AMD EPYC, Intel Xeon).", "melt and quench of the insulator on the channel with PET-MAD, 10 runs (270 atoms): 1,047 to 4,029 s each on 16 vCPUs (AMD EPYC).", "r²SCAN relaxation of the stack in the DFT code, 10 runs (366 atoms): 228 to 447 s each on 16 vCPUs (AMD EPYC, Intel Xeon)."]}